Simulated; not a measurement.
{"formula": "LiSnF5", "space_group": "C2/c", "property": "effective masses", "method": {"name": "r²SCAN without spin–orbit coupling or phonons, as the bare bands' conductivity masses, averaged over each edge's carriers at 300 K", "program": "The DFT code and BoltzTraP2 26.3.1", "known_error": "We have no test on bands as narrow as its holes', whose masses depend strongly on the functional, and whose real carriers often hop as small polarons, while in our tests the electrons' masses of 12 semiconductors were 8% off HSE06's."}, "notes": ["A carrier's mass is the harmonic mean over directions.", "The distance to the next band is the least at one k-point, among the states within 0.1 eV of the edge.", "A density-of-states mass gives the effective density of states at 300 K, and can lie under the conductivity mass where a band isn't parabolic.", "The remaining notes are on the crystal's structure and ground state.", "The gap of a halide in r²SCAN is typically 25 to 35% too narrow, by our tests."], "structure": {"cell": {"a": 8.201, "b": 7.079, "c": 7.886, "beta": 119.65}, "sites": [["Li", "4e", 0, 0.4248, 0.25], ["Sn", "4a", 0, 0, 0], ["F", "4e", 0, 0.9208, 0.25], ["F", "8f", 0.0381, 0.2612, 0.453], ["F", "8f", 0.231, 0.4583, 0.8512]], "relaxed_in": "r²SCAN", "starting_structure": "a calculated one from the Alexandria database"}, "values": {"electron_mass_mₑ": 0.83, "electron_masses_by_direction_mₑ": {"at 3° from c": 0.69, "at 3° from the normal to the bc plane": 0.92, "along b": 0.94}, "electron_density_of_states_mass_mₑ": 0.83, "effective_density_of_conduction_states_at_300_K_per_cm3": 1.9e+19, "conduction_bottom_at": "Γ", "distance_to_the_next_conduction_band_eV": 2.12, "hole_mass_mₑ": 15, "hole_masses_by_direction_mₑ": {"at 5° from [101]": 9.7, "along b": 14, "at 7° from [10−1]": 47}, "hole_density_of_states_mass_mₑ": 12, "effective_density_of_valence_states_at_300_K_per_cm3": 1.1e+21, "valence_top_at": "Γ", "distance_to_the_next_valence_band_eV": 0.0}, "ground_state": {"method": "r²SCAN", "program": "dft", "energy_above_hull_meV_per_atom": 8, "magnetic_order": "none"}, "run_times": {"this_property": ["r²SCAN single point with band energies, 5 runs (14 atoms, 63 k-points): from 7 s (bands at 77 k-points) to 20 s (bands at 254 k-points) on 16 vCPUs (AMD EPYC), summing to 62 s.", "BoltzTraP2, band interpolation and Boltzmann transport (14 atoms, 8 bands, 586 irreducible k-points): 9 s on 4 vCPUs (AMD EPYC).", "Together these used 17 vCPU-minutes."]}}